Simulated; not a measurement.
{"formula": "LaPtIn2", "space_group": "Cmcm", "property": "relaxed structure and formation energy", "method": {"name": "r²SCAN", "program": "dft", "known_error": "On alloys and other crystals with few anions or none in our tests, it missed measured formation enthalpies by 0.05 eV per atom and volumes by 1.5% on average. Its competing phases and elements may have used any of our builds. Put on one zero, their energies agreed within 0.13 meV per atom in nine of ten, but about one magnetic run in fifty ended in another state."}, "notes": ["A learned potential took the relaxation's first steps, and DFT finished it. No distortion of lower symmetry was looked for, except any that an order of spins or orbitals brings, so the crystal may be unstable against one.", "The values with spin–orbit coupling rest on a further run, with no atom moved. All the others leave it out.", "The hull is built from a list of measured and predicted phases of these elements, in the same method. Most of those were relaxed by a learned potential and then loosely by DFT, which in a few left the potential's cell as it was.", "In our tests the cohesive energies of 22 transition metals missed by 0.4 eV per atom on average, and a compound carries its elements' errors in proportion.", "The states at the Fermi level are averaged over about 0.1 eV.", "A label such as In1 counts that element's sites, in the structure's order.", "The formation energy is relative to double hcp La, fcc Pt and tetragonal In."], "values": {"formation_energy_eV_per_atom": -0.868, "energy_above_hull_meV_per_atom": 33, "cohesive_energy_eV_per_atom": 4.47, "band_gap_eV": 0.0, "states_at_fermi_level_per_eV_per_atom": 0.55, "unenhanced_sommerfeld_coefficient_mJ_per_K2_per_mol_of_atoms": 1.29, "density_g_per_cm3": 9.38, "volume_Å3_per_atom": 24.94, "magnetic_order": "none", "formation_energy_with_spin_orbit_eV_per_atom": -0.86, "band_gap_with_spin_orbit_eV": 0.0, "states_at_fermi_level_with_spin_orbit_per_eV_per_atom": 0.54, "dimensions_of_bonding": 3, "is_polar": false, "nearest_neighbours_Å": {"Pt–In": 2.67, "La–Pt": 3.3}, "neighbours": {"La": "4 Pt at 3.30 Å and 10 In at 3.44 to 3.77 Å", "Pt": "5 In (1 at 2.67, 2 at 2.75 and 2 at 2.84 Å) and 4 La at 3.30 Å", "In1": "1 Pt at 2.67 Å, 2 In at 2.78 Å and 6 La (4 at 3.50 and 2 at 3.77 Å)", "In2": "4 Pt (2 at 2.75 and 2 at 2.84 Å), 4 In at 3.12 Å and 4 La (2 at 3.44 and 2 at 3.68 Å)"}, "lowest_mixture_of_other_formulas": [{"formula": "LaPtIn4", "space_group": "Cmcm", "share_of_atoms": 0.5, "formation_energy_eV_per_atom": -0.697, "structure_is_by_analogy": true}, {"formula": "LaPtIn", "space_group": "P-62m", "share_of_atoms": 0.5, "formation_energy_eV_per_atom": -1.104, "structure_is_from": "the Materials Project"}], "energy_above_that_mixture_meV_per_atom": 33}, "structure": {"cell": {"a": 4.175, "b": 20.66, "c": 4.626}, "sites": [["La", "4c", 0, 0.1143, 0.25], ["Pt", "4c", 0, 0.3332, 0.25], ["In", "4c", 0, 0.4625, 0.25], ["In", "4c", 0, 0.7469, 0.25]], "relaxed_in": "r²SCAN", "before_relaxation": {"source": "a calculated one from the Alexandria database", "space_group": "Cmcm", "cell": {"a": 4.1, "b": 21.115, "c": 4.646}, "sites": [["La", "4c", 0, 0.1141, 0.25], ["Pt", "4c", 0, 0.3354, 0.25], ["In", "4c", 0, 0.4631, 0.25], ["In", "4c", 0, 0.7458, 0.25]]}}, "notes_on_the_results": {"notes": ["Another structure of this formula, one built by analogy with a form of LaPdIn₂, in space group Cmcm too but with its atoms arranged differently, lies 28 meV per atom below the crystal. That structure has a formation energy of −0.896 eV per atom and 23.7 Å³ per atom, and is listed with 8 atoms in its primitive cell. On its own mesh of k-points, that structure's gap is zero in r²SCAN.", "No lower state came from starting with parallel or opposed spins."]}, "run_times": {"relaxation_and_ground_state": ["The learned potential PET-MAD, first guess at the structure, which DFT may not use (8 atoms): 9 s on 4 vCPUs (Intel Xeon).", "r²SCAN single point, 8 runs (8 atoms): from 10 s (160 k-points, light settings) to 26 s (160 k-points, spin-polarised, light settings) on 4 vCPUs (Intel Xeon), summing to 2.5 min.", "r²SCAN single point, 4 runs (16 atoms, spin-polarised, light settings): from 15 s (80 k-points) to 87 s (144 k-points) on 16 vCPUs (Intel Xeon), summing to 2.5 min.", "r²SCAN relaxation, 2 runs (8 atoms): 18 s (216 k-points, 8 steps) and 44 s (432 k-points, 7 steps) on 16 vCPUs (Intel Xeon).", "r²SCAN single point with band energies (8 atoms, 280 k-points, bands at 228 k-points): 11 s on 16 vCPUs (Intel Xeon).", "r²SCAN single point with density of states (8 atoms, 100 k-points, 800-point k-mesh for the density of states): 43 s on 4 vCPUs (Intel Xeon).", "r²SCAN+SOC single point with density of states (8 atoms, 100 k-points, 800-point k-mesh for the density of states): 27 s on 16 vCPUs (Intel Xeon).", "Together these used 79 vCPU-minutes."]}}